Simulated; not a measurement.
{"what": "The least recoil energy that knocks H off a surface, as in sputtering and in the ion step of plasma atomic layer etching", "surface": "Si(110), with one H on each top Si atom, then modified (added H: 8 in the cell, or 6.4 per nm²)", "kick": "It's given to the H atom, along the outward normal.", "series": "Other records change the material, its ending, the modifier, its coverage, the kicked atoms or the angle.", "method": "Born–Oppenheimer molecular dynamics in plane-wave PAW DFT, with r²SCAN in VASP, a cutoff of 400 eV and no dipole correction. It has a shifted 2×2 mesh, Gaussian smearing of 0.08 eV, whose free energy it follows, and the PAW files H and Si.", "search": "The kicked atoms are given one common velocity, and the rest start still, at 0 K. Velocity Verlet moves them on VASP's forces, with no thermostat and a time step that keeps each move under about 0.1 Å. As bonds stretch, the electrons are solved again from spin-polarised starts, and a lower state is taken. A trial near the threshold then goes back to about where that state became the lower. The energy that it still gains is added to the outward motion of the kicked atoms and their ligands. A trial ends once the leading atom has turned back, or has come clear, with whatever it carries, by 2.5 Å more than the covalent radii's sum and at least 4 Å, or by 0.8 Å less once it's over the whole slab and pulled by under 0.2 eV/Å. One that does neither in 1.6 ps or 700 steps, or that nears the slab's next image, counts as not leaving. One that is clear counts as leaving if it has energy to spare. That is its kinetic energy along the normal, less the binding that remains and the numerical drift of the total energy, of which a hot molecule, or one with atoms that weren't kicked, is charged only its rise's share. The binding comes from the slab and the fragment calculated apart, each neutral and as it stands. Kicks are tried until one that takes it off and one that doesn't lie within 6%. That assumes that a stronger kick never does less, which can fail where the atom runs into others or can take them with it. Where that seemed likely, a weaker kick was tried too.", "limits": "This is one site and one direction, and counts only the first flight. What leaves is taken to be neutral, and the electrons stay in their lowest state that was found. Their total spin is free to change, which a real flight may be too quick for, and would then cost more. There are no vibrations, which would spread the threshold, and no spin–orbit coupling, which would lower it for a heavy open-shell atom. It isn't the ion energy at which sputtering begins, since an ion passes on only part of its energy, and that has to be turned outwards.", "check_against_measurements": "Three thresholds in r²SCAN were checked against electron-beam damage. A threshold's largest part is the energy to free an atom, which was checked by 24 elements' cohesive energies, without zero-point or spin–orbit terms. In r²SCAN those are a mean of 0.36 eV (6%) off, and the differences between elements 0.51 eV (25%), of which 94% have the right sign. The three thresholds meet the marks that were set beforehand, but those differences miss theirs, of 20%, so a comparison between elemental solids is rough. Its bonds to other elements weren't checked.", "slab": "H₃₂Si₆₀, over 125 Å². The slab was cut from the bulk crystal, with 5 atomic layers and an H-capped back. The lowest layer and its H are held. The modified layer is the lowest, in r²SCAN+rVV10 in our DFT code, of those that learned potentials proposed after 7,687 trial structures. A plasma leaves a layer that is less ordered, and often thicker. Its lattice is r²SCAN+rVV10's, from our DFT code. Its free atoms were relaxed in r²SCAN in VASP, to a largest force of 0.03 eV/Å.", "threshold_in_r²SCAN": {"eV": 3.95, "between_eV": [3.846, 4.058], "found": "as the middle of those two kicks, to within 2.7%", "the_H_leaves_just_above_it_as": "H", "ratio_to_the_frozen_removal_energy": 1.03}, "the_kicked_atoms": {"about": "In r²SCAN, before the kick. Bonds are judged by distance, up to 1.25 times the covalent radii's sum, but none is counted between a compound's cations, and only one for an H on a non-metal. Bader's charges scatter by about 0.1 e between like atoms, and divide a bond between the host's own atoms unreliably.", "kicked_mass_Da": 1.0, "depth_of_the_H_under_the_highest_atom_Å": 0.0, "bonds_to_the_rest_Å": {"H–Si": [1.49]}, "Bader_charges_e": {"the_kicked_H": -0.63, "mean_of_the_atoms_that_hold_it": {"Si": 1.92}}, "the_slab's_gap_on_these_k_points_eV": 2.18}, "frozen_removal_energy": {"about": "The energy to take the kicked atoms far away with every atom frozen, theirs and the slab's, as single points on the r²SCAN structure. The slab and the free atoms are each neutral, and each the lowest that a few starting spins led to. The other methods start from r²SCAN's electronic states, and only rVV10 has long-range dispersion. Nothing relaxes, so it's more than a desorption energy.", "eV": {"r²SCAN": 3.82, "r²SCAN+rVV10": 3.83, "PBEsol": 3.86, "RPBE": 3.7, "HSE06": 3.81}, "the_methods": "agree that it costs energy", "spread_eV": 0.16, "spread_%_of_r²SCAN's": 4.2, "moments_in_r²SCAN_μB": {"free H": 1, "the slab that is left": 1.0}}, "trials_in_r²SCAN": [{"kick_eV": 3.846, "outcome": "the H turned back", "after_fs": 43, "steps_calculated": 37, "highest_rise_Å": 2.3, "gained_by_changes_of_spin_state_eV": 0.02, "drift_of_the_total_energy_%_of_the_kick": 0.0}, {"kick_eV": 4.058, "outcome": "H leaves", "after_fs": 20, "steps_calculated": 34, "highest_rise_Å": 2.44, "kinetic_energy_along_the_normal_eV": 0.2, "binding_that_remains_eV": 0.08, "spare_eV": 0.11, "gained_by_changes_of_spin_state_eV": 0.02, "drift_of_the_total_energy_%_of_the_kick": 0.2}, {"kick_eV": 5.649, "outcome": "H leaves", "after_fs": 10, "steps_calculated": 31, "highest_rise_Å": 2.39, "kinetic_energy_along_the_normal_eV": 1.85, "binding_that_remains_eV": 0.09, "spare_eV": 1.75, "gained_by_changes_of_spin_state_eV": 0.03, "drift_of_the_total_energy_%_of_the_kick": 0.1}], "the_slowest_flight_that_left": {"about": "In r²SCAN, after the kick of 4.058 eV. The rise, the kinetic energy and the pull are along the normal, for the centre of mass of the kicked atoms with any ligands that hung on them, less any that have broken away. Their moment is that within the PAW spheres, which hold only part of it.", "columns": ["fs", "rise_Å", "kinetic_energy_eV", "the_cell's_potential_energy_eV", "pull_back_eV_per_Å", "moment_μB"], "rows": [[2.03, 0.53, 2.92, 1.13, 3.07, 0.0], [4.65, 1.05, 1.39, 2.62, 2.63, 0.0], [8.53, 1.56, 0.61, 3.35, 0.91, 0.32], [13.98, 2.05, 0.3, 3.64, 0.39, 0.36]], "hardest_pull_eV_per_Å": 3.09, "at_a_rise_of_Å": 0.62, "as_H_comes_clear": {"angle_from_the_normal_deg": 29, "kinetic_energy_of_its_sideways_motion_eV": 0.06, "kinetic_energy_of_the_slab_eV": 0.07, "largest_move_of_an_atom_of_the_slab_Å": 0.21}}, "least_energy_of_a_particle_that_could_give_the_kick": {"about": "By the kinematics of one elastic head-on collision, from the r²SCAN threshold. They hold only for one direct hit from behind the atom, as by an electron that has crossed a thin foil, and aren't thresholds for a plasma's ions.", "an_ion_eV": {"He": 6.15, "Ne": 21.8, "Ar": 41.2, "Kr": 84.1, "Xe": 131.0}, "an_electron_keV": 1.81}, "tests_of_the_method": {"The frozen removal energy in r²SCAN on a Γ-centred 3×3 mesh": {"eV": 3.82, "difference_eV": 0.0, "difference_%": 0.0}}, "structure": {"about": "In Å, with atoms counted from 0.", "cell": [[11.531, 0.0, 0.0], [0.0, 10.872, 0.0], [0.0, 0.0, 27.9]], "symbols": ["Si", "Si", "Si", "Si", "Si", "Si", "Si", "Si", "Si", "Si", "Si", "Si", "H", "H", "H", "H", "H", "H", "H", "H", "H", "H", "H", "H", "Si", "Si", "Si", "Si", "Si", "Si", "Si", "Si", "Si", "Si", "Si", "Si", "Si", "Si", "Si", "Si", "Si", "Si", "Si", "Si", "Si", "Si", "Si", "Si", "Si", "Si", "Si", "Si", "Si", "Si", "Si", "Si", "Si", "Si", "Si", "Si", "Si", "Si", "Si", "Si", "Si", "Si", "Si", "Si", "Si", "H", "H", "H", "H", "H", "H", "H", "H", "H", "H", "H", "H", "Si", "Si", "Si", "H", "H", "H", "H", "H", "H", "H", "H"], "positions": [[9.609, 4.077, 3.214], [9.609, 9.513, 3.214], [1.922, 4.077, 3.214], [1.922, 9.513, 3.214], [5.766, 4.077, 3.214], [5.766, 9.513, 3.214], [7.687, 0.0, 3.214], [7.687, 5.436, 3.214], [0.0, 0.0, 3.214], [0.0, 5.436, 3.214], [3.844, 0.0, 3.214], [3.844, 5.436, 3.214], [9.609, 3.203, 2.0], [9.609, 8.639, 2.0], [1.922, 3.203, 2.0], [1.922, 8.639, 2.0], [5.766, 3.203, 2.0], [5.766, 8.639, 2.0], [7.687, 0.874, 2.0], [7.687, 6.31, 2.0], [0.0, 0.874, 2.0], [0.0, 6.31, 2.0], [3.844, 0.874, 2.0], [3.844, 6.31, 2.0], [0.0, 6.796, 5.128], [-0.004, 1.356, 5.134], [3.845, 6.796, 5.121], [3.845, 1.363, 5.128], [7.687, 6.795, 5.13], [7.689, 1.356, 5.134], [9.608, 2.719, 5.129], [9.609, 8.156, 5.134], [1.917, 2.712, 5.124], [1.922, 8.155, 5.126], [5.771, 2.716, 5.13], [5.767, 8.154, 5.125], [1.923, 9.521, 7.04], [1.917, 4.068, 7.041], [5.764, 9.518, 7.04], [5.773, 4.065, 7.057], [9.609, 9.517, 7.057], [9.608, 4.083, 7.045], [0.0, 5.438, 7.048], [-0.001, 0.004, 7.065], [3.845, 5.407, 7.015], [3.845, 0.005, 7.048], [7.688, 5.441, 7.054], [7.687, 0.001, 7.062], [3.842, 1.369, 8.964], [3.839, 6.754, 8.918], [7.689, 1.364, 8.984], [7.689, 6.805, 8.975], [0.002, 1.374, 8.983], [-0.002, 6.8, 8.966], [1.923, 2.728, 8.974], [5.742, 8.115, 8.918], [5.767, 2.719, 8.996], [9.614, 8.169, 8.985], [9.608, 2.734, 8.967], [5.758, 4.085, 10.915], [5.534, 13.743, 12.929], [9.607, 4.11, 10.879], [9.642, 9.526, 10.907], [1.927, 4.102, 10.88], [7.241, 14.134, 14.488], [3.849, 5.45, 10.864], [7.837, 11.026, 10.995], [7.676, 5.44, 10.886], [-0.11, 11.059, 11.009], [9.634, 8.659, 12.122], [1.925, 3.226, 12.089], [-0.475, 12.051, 12.059], [7.681, 6.323, 12.091], [8.438, 13.3, 14.223], [8.164, 12.024, 12.052], [7.64, 15.564, 14.443], [5.38, 12.289, 12.665], [9.61, 3.256, 12.1], [6.555, 10.387, 11.376], [6.741, 13.829, 15.852], [4.262, 14.208, 13.55], [1.939, 8.118, 8.917], [3.872, 6.906, 12.7], [0.003, 5.444, 10.88], [2.004, 8.947, 10.152], [0.001, 6.323, 12.087], [3.832, 0.499, 10.179], [3.975, 6.146, 13.972], [5.668, 8.951, 10.145], [5.035, 7.824, 12.602], [2.629, 7.716, 12.727], [1.197, 10.473, 11.397]], "held_atoms": [0, 1, 2, 3, 4, 5, 6, 7, 8, 9, 10, 11, 12, 13, 14, 15, 16, 17, 18, 19, 20, 21, 22, 23], "kicked_atoms": [79], "direction_of_the_kick": [0, 0, 1], "moves_of_over_0.2_Å_by_the_end_of_the_trial_at_4.058_eV": {"H 73": [-0.02, -0.04, 0.21], "H 79": [0.5, 0.29, 2.44]}}, "run_times": ["r²SCAN relaxation in VASP (92 atoms): 318 s on 32 vCPUs (Intel Xeon).", "single point in VASP (r²SCAN), 6 runs (91 to 92 atoms): 67 to 423 s each on 32 vCPUs (AMD EPYC, Intel Xeon).", "single points of a free atom or molecule in VASP, in several spin states (r²SCAN) (1 atoms): 19 s on 16 vCPUs (Intel Xeon).", "a leg of a r²SCAN trajectory in VASP, 3 runs (92 atoms): 2,810 to 4,283 s each on 32 vCPUs (AMD EPYC, Intel Xeon).", "single points in VASP (r²SCAN, r²SCAN+rVV10, PBEsol, RPBE), 2 runs (91 to 92 atoms): 145 to 474 s each on 32 vCPUs (AMD EPYC, Intel Xeon).", "single points of a free atom or molecule in VASP, in several spin states (r²SCAN, r²SCAN+rVV10, PBEsol, RPBE) (1 atoms): 44 s on 16 vCPUs (Intel Xeon).", "r²SCAN single point in VASP, with Bader's charges by critic2 (92 atoms): 166 s on 32 vCPUs (AMD EPYC).", "single points in VASP (r²SCAN, HSE06), 2 runs (91 to 92 atoms): 727 to 2,026 s each on 32 vCPUs (Intel Xeon).", "single points of a free atom or molecule in VASP, in several spin states (r²SCAN, HSE06) (1 atoms): 64 s on 16 vCPUs (AMD EPYC)."]}